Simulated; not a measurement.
{"formula": "YSnF7", "space_group": "P2_1", "property": "effective masses", "method": {"name": "r²SCAN without spin–orbit coupling or phonons, as the bare bands' conductivity masses, averaged over each edge's carriers at 300 K", "program": "The DFT code and BoltzTraP2 26.3.1", "known_error": "We have no test on bands as narrow as its holes', whose masses depend strongly on the functional, and whose real carriers often hop as small polarons, while in our tests the electrons' masses of 12 semiconductors were 8% off HSE06's."}, "notes": ["A carrier's mass is the harmonic mean over directions.", "The distance to the next band is the least at one k-point, among the states within 0.1 eV of the edge.", "Values are capped at 50 mₑ. A heavier mass is only rough, and the interpolation's noise can make it far too light.", "The remaining notes are on the crystal's structure and ground state.", "A real form can lie above another if it is made at high pressure or temperature. DFT can also misrank two forms, as r²SCAN puts rutile above anatase, and hcp Co above bcc.", "The gap of a halide in r²SCAN is typically 25 to 35% too narrow, by our tests."], "caution": "The crystal's structure or ground state is in some doubt; see the notes after the results.", "values": {"electron_mass_mₑ": 0.85, "electron_masses_by_direction_mₑ": {"at 3° from [10−1]": 0.79, "along b": 0.81, "at 15° from [101]": 0.95}, "electron_density_of_states_mass_mₑ": 0.82, "effective_density_of_conduction_states_at_300_K_per_cm3": 1.9e+19, "conduction_bottom_at": "Γ", "distance_to_the_next_conduction_band_eV": 0.82, "hole_mass_mₑ": 19, "hole_masses_by_direction_mₑ": {"along b": 6.8, "at 5° from c": "over 50", "at 5° from the normal to the bc plane": "over 50"}, "hole_density_of_states_mass_mₑ": 17, "effective_density_of_valence_states_at_300_K_per_cm3": 1.8e+21, "valence_top_at": "Γ", "distance_to_the_next_valence_band_eV": 0.0}, "structure": {"cell": {"a": 5.962, "b": 5.681, "c": 8.134, "beta": 102.74}, "sites": [["Y", "2a", 0.1563, 0, 0.1884], ["Sn", "2a", 0.3123, -0.0084, 0.7258], ["F", "2a", 0.0553, 0.2149, 0.706], ["F", "2a", 0.0384, 0.2972, 0.0192], ["F", "2a", 0.1074, 0.7143, 0.708], ["F", "2a", 0.2666, 0.9982, 0.4797], ["F", "2a", 0.3691, 0.991, 0.973], ["F", "2a", 0.4546, 0.7439, 0.2591], ["F", "2a", 0.4339, 0.2673, 0.2674]], "relaxed_in": "r²SCAN", "starting_structure": "a measured one from the Crystallography Open Database"}, "ground_state": {"method": "r²SCAN", "program": "dft", "energy_above_hull_meV_per_atom": 8, "magnetic_order": "none"}, "notes_on_the_results": {"notes": ["Holes, whose edge lies at Γ: 6.75 mₑ along b, 140 at 5° from c and 1000 at 5° from the normal to the bc plane, with a harmonic mean of 19.2. Their density-of-states mass, with all bands and valleys, is 17.4 mₑ. At the edge's own wavevector, the next band lies 0.12 eV lower. Among the states within 0.1 eV of the edge, that vertical distance falls to zero.", "The remaining notes are on the crystal's structure and ground state.", "The crystal lies 8 meV per atom above another structure of this formula, one from the Materials Project in space group P2_1/c."]}, "run_times": {"this_property": ["r²SCAN single point with band energies, 5 runs (18 atoms, 36 k-points): from 13 s (bands at 63 k-points) to 31 s (bands at 320 k-points) on 16 vCPUs (AMD EPYC), summing to 1.8 min.", "r²SCAN single point with band energies (18 atoms, 36 k-points, bands at 1 k-point): 10 s on 4 vCPUs (AMD EPYC).", "BoltzTraP2, band interpolation and Boltzmann transport (18 atoms, 6 bands, 384 irreducible k-points): 5 s on 4 vCPUs (Intel Xeon).", "Together these used 30 vCPU-minutes."]}}